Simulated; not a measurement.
{"formula": "Pb2MgNpO6", "space_group": "C2/m", "property": "magnetic ordering temperature, exchange couplings and magnons", "method": {"name": "r²SCAN+U (U = 1 eV on Np) fit to collinear orders' energies, with a classical Monte Carlo", "program": "The DFT code and UppASD 6.0.2", "known_error": "Our tests had too few crystals with such spins to give its error."}, "notes": ["These values belong to the calculated collinear order, which may well not be the real one, and another order would have others.", "The couplings are from the energies of collinear orders, with the relaxed crystal held. 17 runs were made, in cells of up to 40 atoms. The k-meshes have 16 to 36 points.", "The Curie–Weiss temperature is much rougher than an ordering temperature, and can have the wrong sign where couplings compete.", "With the same couplings, quantum spins S would have mean-field and Curie–Weiss temperatures (S + 1)/S times as large as these classical ones.", "With a U the couplings and magnons may still be too strong. Classical spins order too low, which can hide that in the temperature.", "The remaining notes are on the crystal's structure and ground state.", "The ground state's moments on neptunium are the spins alone, without the orbital moments that spin–orbit coupling brings. The real moments on neptunium, and their order, may be quite different, or they may vanish.", "With spin–orbit coupling a gap in r²SCAN+U is usually too narrow, so it needn't be nearer the real one than the gap without.", "r²SCAN+U can choose the wrong magnetic order, or give one to a crystal that really has none."], "caution": "Some of these results are doubtful; see the notes after them.", "structure": {"cell": {"a": 9.936, "b": 5.836, "c": 5.952, "beta": 125.9}, "sites": [["Pb", "4i", 0.253, 0, 0.7858], ["Mg", "2a", 0, 0, 0], ["Np", "2d", 0, 0.5, 0.5], ["O", "4i", 0.2594, 0, 0.3292], ["O", "8j", 0.0488, 0.2493, 0.7988]], "relaxed_in": "r²SCAN+U (U = 1 eV on Np)", "starting_structure": "a calculated one from the Alexandria database"}, "values": {"neel_temperature_K": null}, "ground_state": {"method": "r²SCAN+U", "program": "dft", "energy_above_hull_meV_per_atom": 23, "magnetic_order": "antiferromagnetic", "kind_of_order_is_decided_in_this_method": false}, "notes_on_the_results": {"notes": ["Because of the f moments of Np, none of the figures below is given as a value.", "They are fitted to E = −Σ J e·e over pairs of unit vectors, so a positive J favours parallel spins. There are 6 couplings, out to 8.3 Å, which take in those of longer bonds. Of the couplings, 2 are too small to tell from none, and taken as none. The fit misses the energies by 0.00 meV per spin, where those energies span 0.59 meV per spin. The spins are Np 1.0 μB, by the orders' net moments. Spin–orbit coupling is left out, and the functional describes the f moments of Np badly, so what follows may be far from the truth. One of the orders lies 0.26 meV per spin below the calculated order.", "The chief couplings in meV, each with the first atom's number of such neighbours and how their spins lie: Np–Np −0.04 (4 at 5.76 Å, opposed), −0.16 (2 at 5.83 Å, parallel), −0.04 (4 at 5.83 Å, opposed), −0.04 (2 at 5.95 Å, parallel).", "All of one atom's couplings add up to: Np −0.09 meV. In such a sum each counts as positive where it favours this order. In the model, parallel spins lie 0.33 meV per spin above this order, with the structure held.", "Cooled in UppASD, the model ends in a spiral or canted state, 0.25 meV per spin below this order. In that state the Np–Np pairs at 5.83 Å that are parallel in this order have a mean cosine of −1.00, and the Np–Np pairs at 5.95 Å that are parallel in this order have a mean cosine of −1.00.", "In a classical Monte Carlo (UppASD) the cooled state orders at 0.58 K, against 1.6 K in mean field. That state isn't the collinear order that was calculated. In one direction its order has next to no stiffness, since its layers or chains are hardly coupled or since couplings cancel, and a lone layer or chain of such spins never quite orders. So the Monte Carlo's figure is only an estimate: the temperature at which the order spreads across the finite sample that was simulated, or across one of its layers. Whether and where the real crystal orders would depend on its anisotropy and on quantum fluctuations, which are left out. The Curie–Weiss temperature is −2.9 K for these classical spins.", "The remaining notes are on the crystal's structure and ground state.", "The crystal's relaxation began in space group P2_1/c with 20 atoms in the primitive cell, and ended within 0.03 Å of the higher symmetry of space group C2/m.", "The magnetic order is undecided, since the lowest states are too close to rank with confidence."]}, "run_times": {"this_property": ["r²SCAN+U single point, 16 runs (spin-polarised): from 29 s (20 atoms, 36 k-points) to 83 s (40 atoms, 16 k-points) on 16 vCPUs (Intel Xeon), summing to 15 min.", "r²SCAN+U single point (20 atoms, 36 k-points, spin-polarised): 58 s on 4 vCPUs (Intel Xeon).", "UppASD, classical Heisenberg Monte Carlo temperature scan with the model's ground state (2 spins and 12 couplings per cell, supercells of some thousands of spins): 48 s on 16 vCPUs (Intel Xeon).", "Together these used 4.3 vCPU-hours."]}}